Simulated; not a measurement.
{"material": "amorphous SiO₂/largely crystalline HfO₂ with an oxide layer of 75% Sc and 25% Mg", "family": "dipole layers between amorphous silica and largely crystalline hafnia", "design": {"dopant": "Mg", "codopant": "Sc", "share": 75}, "added_cations_1e14_per_cm2": {"Mg": 1.81, "Sc": 5.44}, "method": "Learned potentials made this structure. NEP89 quenched the two films, and PET-MAD relaxed them, and then, with every mass set to 25 u, melted the middle of the stack at 5000 K, held it at 3200 K for 4.5 ps, cooled it to 1400 K in 9 ps and then to 100 K, and relaxed it. r²SCAN at 500 eV (PAW, Γ point, dipole correction) then relaxed it for up to 12 steps, towards 0.12 eV/Å. Atoms tagged 0 stayed where the potentials put them, and those tagged 2 moved as one body. The undoped stacks' and crystalline oxides' values were calculated beforehand in the DFT code, with the same PAW files. A threshold shift is the vacuum step of a blank, which is the same stack with a layer of HfO₂, less this stack's.", "check_against_measurements": "This method missed its check: for six elements, differences between mean shifts were 0.32 V off, where 0.25 was allowed and predicting no change gives 0.44. That supports a large change's direction, and not its size. The other quantities are unchecked. Measured with Sc alone, in other stacks: −0.05 V for a whole film of its oxide, with fixed charge taken out (Adachi et al., ECS Transactions 11(4), 157, 2007).", "limits": "There is no silicon channel, gate metal or fixed charge, and the layer was put at the interface by hand. The potentials have no explicit long-range electrostatics. PET-MAD's energies favour large dipoles more than r²SCAN's do, so it probably exaggerates differences between layers. The slab's free faces can set its gap. The melt's height is fixed by an assumed volume for each oxide, which the added thickness mostly repeats.", "note": "This is one small glass. Its step scatters from glass to glass by 0.6 to 1.2 V, depending on the layer, so only the mean of many is a prediction. A state's shares are as the DFT code divides it among the atoms, and another division would give other shares.", "zero_of_the_shifts": "The blank only adds HfO₂ to HfO₂, which should shift nothing, yet its vacuum step lies 0.26 ± 0.05 V from that of the stack with no layer, for an unknown cause. So the zero of these shifts is unsure by about that much, and those from the blank were mostly more negative than the measured ones. This layer's mean shift is negative from the blank and positive from the stack with no layer, so the calculation doesn't show which way it moves a threshold.", "threshold_shift_of_all_cells_V": {"mean": -0.183, "standard_error": 0.07, "cells": 128, "mean_from_the_stack_with_no_layer": 0.082}, "r2SCAN": {"vacuum_step_hafnia_less_silica_eV": -2.133, "slab_gap_eV": 3.269, "highest_filled_state_shares": {"Si": 0.04, "O": 0.94, "Hf": 0.0, "Sc": 0.0, "Mg": 0.01}, "lowest_empty_state_shares": {"Si": 0.0, "O": 0.38, "Hf": 0.54, "Sc": 0.09, "Mg": 0.0}, "threshold_shift_V": 1.172, "largest_force_left_eV_per_angstrom": 0.118, "dopants": {"Mg": {"effective_coordination_number": 4.26, "oxygen_bond_angstrom": 1.984, "share_of_its_oxygens_on_Si": 0.86, "share_of_its_oxygens_on_Hf": 0.14}, "Sc": {"effective_coordination_number": 4.95, "oxygen_bond_angstrom": 2.063, "share_of_its_oxygens_on_Si": 0.22, "share_of_its_oxygens_on_Hf": 0.89}}, "Si_O_Si_bridges": 43, "oxygens_on_one_Si": 10, "O_O_bonds": 0}, "structure_from_the_learned_potentials": {"cell_angstrom": [10.5, 10.5, 29.0], "elements": "Si O Si O O Si Si O Si O O O O Si O Si O O O O Si O Si O O Si Si Si O O O O Si O O Si O O O Si O O O Si O Si O O O O O O O Si Si O O O O O O O Si Si Si O Si O O Si O O Hf Hf Hf Hf Hf O O O Hf Hf O Hf Hf O O O O O O Hf O O O O O O Hf Hf O Hf O O O O O O Hf O O O Hf O Hf O Hf Hf O O O O O Hf O Hf O O O O O Hf Hf O Hf Hf O O O O O O O O O O O O Sc O O Sc O Mg O Sc O Sc Sc O Sc O Mg", "tags": "1111001010010000000001011110000101010010101000101011001100011111111100112221222221112211211212121111121211121212221211212212121212211221211121221111111111111111111", "positions_angstrom": [[7.001, 4.746, 9.25], [6.324, 2.736, 11.774], [2.681, 1.724, 10.988], [0.074, 0.494, 14.577], [0.617, 8.298, 5.973], [5.634, 7.336, 8.653], [5.473, 4.116, 11.36], [6.863, 6.361, 9.103], [9.502, 8.744, 11.941], [8.092, 10.269, 8.049], [0.619, 5.64, 6.108], [4.838, 7.802, 9.947], [3.835, 1.949, 5.482], [0.667, 4.243, 6.938], [4.625, 6.351, 7.827], [8.202, 0.136, 6.454], [4.425, 3.103, 7.724], [7.179, 9.641, 5.642], [0.771, 4.534, 8.537], [8.822, 2.155, 8.683], [4.677, 1.736, 8.562], [5.512, 4.277, 9.776], [8.435, 2.931, 7.316], [2.338, 8.746, 9.972], [6.258, 5.16, 12.283], [2.422, 4.608, 11.563], [4.381, 0.106, 12.813], [1.352, 7.004, 6.568], [7.817, 1.752, 6.332], [5.42, 7.312, 5.481], [9.778, 3.491, 6.616], [10.386, 9.507, 10.754], [3.579, 0.453, 6.125], [5.968, 0.51, 12.899], [2.006, 3.444, 6.506], [3.644, 8.375, 10.865], [9.753, 10.49, 5.974], [1.272, 7.04, 8.202], [3.326, 7.478, 12.153], [5.799, 8.831, 6.047], [4.292, 9.733, 11.47], [2.869, 7.014, 6.02], [1.873, 3.109, 11.256], [7.788, 0.97, 9.097], [6.238, 1.427, 8.886], [0.658, 9.84, 6.47], [8.055, 4.461, 10.408], [2.009, 0.063, 5.916], [0.023, 6.345, 10.39], [0.725, 9.852, 8.079], [7.771, 0.697, 10.713], [8.263, 8.009, 11.326], [3.978, 0.544, 7.703], [3.627, 3.347, 6.328], [0.156, 6.149, 13.07], [1.677, 0.735, 10.218], [5.976, 8.555, 7.64], [4.214, 4.76, 5.729], [7.401, 4.099, 7.839], [1.568, 5.338, 12.737], [0.061, 7.757, 12.782], [3.965, 1.934, 10.008], [9.033, 0.52, 14.106], [1.109, 5.903, 9.368], [7.088, 1.306, 12.056], [3.987, 4.228, 12.097], [1.11, 9.787, 9.715], [9.353, 5.36, 12.66], [4.566, 9.791, 5.564], [4.319, 6.324, 6.224], [8.352, 1.691, 13.077], [2.483, 5.492, 10.212], [6.853, 4.458, 21.987], [9.441, 2.705, 23.086], [4.19, 9.707, 23.078], [3.041, 9.752, 16.293], [9.443, 9.704, 23.083], [8.294, 0.958, 23.511], [5.444, 6.206, 21.503], [2.722, 6.207, 21.698], [1.607, 4.458, 21.99], [5.225, 6.374, 19.458], [4.106, 2.39, 18.541], [5.776, 2.703, 19.311], [9.44, 6.204, 23.085], [5.484, 4.461, 23.462], [8.896, 6.648, 18.934], [4.073, 5.196, 18.404], [0.234, 7.96, 23.452], [6.65, 8.003, 19.838], [2.523, 4.91, 16.064], [1.607, 7.958, 21.982], [6.397, 6.424, 17.701], [8.292, 4.458, 23.514], [9.88, 1.39, 18.061], [0.233, 4.453, 23.46], [8.852, 4.754, 16.631], [6.582, 0.901, 19.743], [0.278, 7.821, 15.956], [0.546, 1.361, 16.301], [4.755, 6.28, 14.554], [6.856, 7.953, 21.984], [8.978, 9.552, 18.837], [2.72, 2.71, 21.702], [3.825, 7.87, 16.368], [1.504, 4.499, 19.882], [2.542, 1.3, 16.019], [0.195, 2.7, 21.504], [4.2, 5.902, 16.519], [7.974, 6.204, 21.692], [6.523, 4.537, 19.841], [5.441, 2.716, 21.502], [6.857, 0.958, 21.984], [2.72, 9.708, 21.69], [0.4, 9.768, 19.22], [5.483, 0.959, 23.451], [0.476, 2.8, 19.332], [5.192, 9.557, 19.312], [8.294, 7.951, 23.511], [9.564, 4.201, 19.296], [7.969, 2.709, 21.697], [3.043, 7.961, 23.509], [1.31, 0.955, 19.866], [4.19, 2.709, 23.088], [1.079, 7.961, 19.791], [1.604, 0.957, 21.984], [6.552, 9.64, 17.729], [3.043, 0.956, 23.51], [1.263, 3.085, 17.478], [0.192, 9.709, 21.498], [5.484, 7.958, 23.455], [7.774, 8.019, 17.936], [8.156, 3.088, 15.801], [3.043, 4.461, 23.519], [4.192, 6.208, 23.088], [0.276, 6.096, 19.372], [5.443, 9.703, 21.495], [4.084, 7.937, 19.519], [3.851, 10.174, 18.023], [1.048, 9.72, 17.21], [0.199, 6.203, 21.505], [0.672, 6.461, 17.391], [0.234, 0.953, 23.458], [7.966, 9.705, 21.702], [8.907, 8.264, 16.323], [4.035, 9.822, 14.217], [3.325, 1.312, 12.463], [7.223, 2.714, 17.739], [3.301, 3.065, 16.886], [8.888, 9.727, 13.156], [1.827, 8.568, 14.983], [0.509, 4.7, 16.176], [4.906, 3.946, 15.946], [8.711, 6.248, 10.879], [10.156, 2.965, 15.392], [5.341, 4.526, 14.047], [7.217, 3.849, 14.333], [3.499, 7.791, 14.043], [7.924, 0.633, 17.956], [0.231, 6.173, 14.759], [7.972, 4.91, 18.366], [8.278, 0.931, 15.594], [7.985, 4.085, 12.468]]}, "structure_after_r2SCAN": {"cell_angstrom": [10.5, 10.5, 29.0], "elements": "Si O Si O O Si Si O Si O O O O Si O Si O O O O Si O Si O O Si Si Si O O O O Si O O Si O O O Si O O O Si O Si O O O O O O O Si Si O O O O O O O Si Si Si O Si O O Si O O Hf Hf Hf Hf Hf O O O Hf Hf O Hf Hf O O O O O O Hf O O O O O O Hf Hf O Hf O O O O O O Hf O O O Hf O Hf O Hf Hf O O O O O Hf O Hf O O O O O Hf Hf O Hf Hf O O O O O O O O O O O O Sc O O Sc O Mg O Sc O Sc Sc O Sc O Mg", "tags": "1111001010010000000001011110000101010010101000101011001100011111111100112221222221112211211212121111121211121212221211212212121212211221211121221111111111111111111", "positions_angstrom": [[7.022, 4.751, 9.235], [6.351, 2.819, 11.732], [2.692, 1.781, 10.967], [0.184, 0.738, 14.378], [0.617, 8.298, 5.973], [5.634, 7.336, 8.653], [5.49, 4.177, 11.306], [6.863, 6.361, 9.103], [9.504, 8.875, 11.866], [8.092, 10.269, 8.049], [0.619, 5.64, 6.108], [4.849, 7.826, 9.944], [3.835, 1.949, 5.482], [0.667, 4.243, 6.938], [4.625, 6.351, 7.827], [8.202, 0.136, 6.454], [4.425, 3.103, 7.724], [7.179, 9.641, 5.642], [0.771, 4.534, 8.537], [8.822, 2.155, 8.683], [4.677, 1.736, 8.562], [5.53, 4.28, 9.727], [8.435, 2.931, 7.316], [2.36, 8.831, 9.958], [6.31, 5.279, 12.129], [2.457, 4.667, 11.524], [4.445, 0.21, 12.755], [1.352, 7.004, 6.568], [7.817, 1.752, 6.332], [5.42, 7.312, 5.481], [9.778, 3.491, 6.616], [10.367, 9.623, 10.677], [3.579, 0.453, 6.125], [6.022, 0.612, 12.86], [2.006, 3.444, 6.506], [3.658, 8.428, 10.839], [9.753, 10.49, 5.974], [1.272, 7.04, 8.202], [3.299, 7.525, 12.108], [5.799, 8.831, 6.047], [4.341, 9.767, 11.467], [2.869, 7.014, 6.02], [1.901, 3.17, 11.245], [7.788, 0.97, 9.097], [6.238, 1.427, 8.886], [0.658, 9.84, 6.47], [8.125, 4.502, 10.349], [2.009, 0.063, 5.916], [0.045, 6.346, 10.411], [0.725, 9.852, 8.079], [7.794, 0.722, 10.708], [8.266, 8.129, 11.276], [3.978, 0.544, 7.703], [3.627, 3.347, 6.328], [0.186, 6.287, 12.905], [1.681, 0.811, 10.194], [5.976, 8.555, 7.64], [4.214, 4.76, 5.729], [7.401, 4.099, 7.839], [1.574, 5.405, 12.664], [0.104, 7.905, 12.655], [3.989, 1.958, 10.013], [9.124, 0.69, 14.0], [1.114, 5.906, 9.355], [7.126, 1.407, 12.01], [4.023, 4.318, 12.069], [1.127, 9.86, 9.687], [9.338, 5.52, 12.611], [4.566, 9.791, 5.564], [4.319, 6.324, 6.224], [8.403, 1.835, 12.986], [2.514, 5.525, 10.162], [6.949, 4.852, 21.761], [9.536, 3.098, 22.86], [4.286, 10.101, 22.852], [3.101, 9.998, 16.12], [9.538, 10.098, 22.857], [8.39, 1.352, 23.285], [5.54, 6.599, 21.277], [2.818, 6.601, 21.472], [1.702, 4.852, 21.764], [5.351, 6.756, 19.249], [4.198, 2.672, 18.342], [5.853, 3.102, 19.077], [9.536, 6.597, 22.859], [5.58, 4.854, 23.236], [8.999, 7.01, 18.699], [4.233, 5.472, 18.288], [0.33, 8.354, 23.226], [6.765, 8.389, 19.614], [2.643, 5.152, 15.875], [1.703, 8.352, 21.756], [6.509, 6.769, 17.478], [8.388, 4.852, 23.288], [9.978, 1.719, 17.898], [0.329, 4.847, 23.234], [8.958, 5.047, 16.407], [6.662, 1.294, 19.53], [0.337, 8.077, 15.708], [0.63, 1.615, 16.11], [4.934, 6.558, 14.471], [6.952, 8.346, 21.758], [9.058, 9.891, 18.628], [2.815, 3.104, 21.476], [3.802, 8.076, 16.264], [1.615, 4.879, 19.651], [2.612, 1.54, 15.798], [0.291, 3.094, 21.278], [4.294, 6.142, 16.389], [8.07, 6.597, 21.466], [6.662, 4.921, 19.629], [5.537, 3.11, 21.276], [6.953, 1.351, 21.758], [2.815, 10.102, 21.464], [0.473, 10.147, 19.006], [5.579, 1.353, 23.225], [0.599, 3.167, 19.108], [5.295, 9.941, 19.095], [8.389, 8.344, 23.285], [9.688, 4.566, 19.059], [8.065, 3.103, 21.471], [3.139, 8.355, 23.283], [1.422, 1.322, 19.652], [4.286, 3.103, 22.862], [1.165, 8.345, 19.566], [1.7, 1.351, 21.758], [6.64, 10.002, 17.508], [3.139, 1.35, 23.283], [1.379, 3.354, 17.262], [0.288, 10.102, 21.272], [5.58, 8.352, 23.229], [7.864, 8.376, 17.702], [8.28, 3.358, 15.646], [3.139, 4.855, 23.293], [4.288, 6.602, 22.862], [0.381, 6.472, 19.143], [5.538, 10.097, 21.269], [4.208, 8.312, 19.333], [3.943, 10.499, 17.804], [1.099, 10.027, 17.006], [0.295, 6.597, 21.279], [0.772, 6.76, 17.17], [0.329, 1.346, 23.232], [8.062, 10.099, 21.476], [8.993, 8.6, 16.102], [4.15, 9.974, 14.183], [3.345, 1.37, 12.435], [7.312, 3.05, 17.534], [3.397, 3.272, 16.653], [8.939, 9.861, 13.111], [1.896, 8.821, 14.778], [0.624, 4.95, 15.982], [5.019, 4.184, 15.819], [8.673, 6.367, 10.783], [10.263, 3.227, 15.198], [5.447, 4.796, 13.934], [7.276, 4.011, 14.19], [3.572, 7.968, 13.96], [8.011, 0.971, 17.775], [0.308, 6.397, 14.593], [8.085, 5.278, 18.138], [8.442, 1.161, 15.506], [8.063, 4.168, 12.347]]}, "run_times": ["melt and quench of 2 cells with the learned potential PET-MAD, 64 runs (163 atoms): 2,967 to 6,470 s each on 4 vCPUs (AMD EPYC, Intel Xeon).", "r²SCAN relaxation, 128 runs (163 atoms): 99 to 826 s each on 16 vCPUs (AMD EPYC, Intel Xeon).", "HSE06 single point, 4 runs (163 atoms): 669 to 952 s each on 16 vCPUs (Intel Xeon)."]}